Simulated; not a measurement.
{"formula": "Rb2RuBr2F4", "space_group": "P-1", "property": "refractive index and optical absorption", "method": {"name": "r²SCAN by independent particles, moved to HSE06's gap, without excitons, local fields, phonons or spin–orbit coupling", "program": "dft", "known_error": "We have no test on magnets, and in our tests on 54 other crystals with direct gaps over 1.2 eV, it missed the refractive index measured below the gap by 3% on average."}, "notes": ["The onsets share the error of HSE06's gap. In our one test on a magnet of a 4d or 5d metal HSE06's gap was about 2 eV wider than the measured one, and in 44 magnetic insulators of 3d metals it missed by 0.7 eV on average.", "The remaining notes are on the crystal's structure and ground state.", "r²SCAN can choose the wrong magnetic order, or give one to a crystal that really has none."], "caution": "Some of these results are doubtful; see the notes after them.", "structure": {"cell": {"a": 6.18, "b": 6.695, "c": 6.753, "alpha": 115.5, "beta": 95.33, "gamma": 116.01}, "sites": [["Rb", "2i", 0.2644, 0.5495, 0.8103], ["Ru", "1a", 0, 0, 0], ["Br", "2i", 0.2717, 0.0512, 0.3365], ["F", "2i", 0.1979, 0.3781, 0.1328], ["F", "2i", 0.2348, 0.9765, 0.8424]], "relaxed_in": "r²SCAN", "starting_structure": "a calculated one from the Alexandria database"}, "values": {"refractive_index_at_long_wavelengths": 1.72, "electronic_permittivity": 2.97, "refractive_index_at_589_nm": 1.8, "refractive_index_at_589_nm_by_polarisation": {"nearly perpendicular to the ac plane": 1.65, "at 32° from a": 1.67, "at 38° from c": 2.04}, "birefringence_at_long_wavelengths": 0.309, "birefringence_at_589_nm": 0.392, "abbe_number": null, "onset_of_direct_absorption_at_1_per_μm_eV": 2.21, "onset_above_band_gap_eV": 0.07, "onset_of_direct_absorption_at_10_per_μm_eV": 3.32, "direct_absorption_at_589_nm_per_μm": 0, "efficiency_of_an_ideal_solar_cell_0.5_μm_thick_by_direct_absorption_percent": 5.2}, "ground_state": {"method": "r²SCAN", "program": "dft", "energy_above_hull_meV_per_atom": 29, "magnetic_order": "antiferromagnetic"}, "notes_on_the_results": {"notes": ["Every transition is moved up by 1.50 eV, which makes the least direct gap 2.13 eV, as in HSE06. That is also its band gap.", "The transition across r²SCAN's least direct gap is forbidden or nearly so: its Kane energy 2|p|²/m is under 0.01 eV. The first transition at that point whose mean Kane energy is 1 eV or more lies 2.80 eV higher.", "Some polarisation reaches 1 per μm at 2.16 eV, but from 2.31 to 3.19 eV none does, and only at 4.09 eV do they all. The first polarisation lies at 53° from c and the last at 36° from b, 54° apart. In between, the strongest absorption falls back to 0.00 per μm, at 2.42 eV.", "Up to 9 eV, the mean ε₂, smoothed by 0.1 eV, has 7 peaks, of which the lowest in energy and the most prominent are 0.61 at 3.3 eV, 1.2 at 3.9 eV, 2.8 at 5.2 eV and 2.2 at 8.6 eV.", "The mean index rises by 0.0347 from 656 to 486 nm, for an Abbe number of 23.0, which doesn't count, since the crystal absorbs at or near those wavelengths.", "Sunlight (AM1.5G) offers 11.8 mA/cm² above the band gap of 2.13 eV, of which a film 500 nm thick on a mirror, with no reflection at its front, absorbs 3.1. With only the radiative loss of a perfect absorber with that gap, a film's efficiency would be 5.2%. That is as uncertain as the absorption near the edge.", "The shift exceeds the gap that it corrects, so the strength of the absorption near the edge is uncertain. Where that absorption is strong, the index is uncertain too, even at long wavelengths. In a magnet one shift for all transitions is crude, and those within an ion's own shell, which colour many such crystals, are missing.", "A weaker band lies below the main absorption, and the onset at 1 per μm may be either's.", "The remaining notes are on the crystal's structure and ground state.", "The crystal's relaxation began in space group I4/mmm with 9 atoms in the primitive cell, and didn't keep that symmetry.", "Without a U, the gap in r²SCAN of a compound with moments on an open d shell can be several times too narrow.", "The ground state leaves out spin–orbit coupling, which is strong on Ru, and can change or remove the moments, and with them the order and any gap."]}, "run_times": {"this_property": ["HSE06 single point with band energies (36 atoms, 8 k-points, bands at 5 k-points, spin-polarised): 2.6 min on 32 vCPUs (Intel Xeon).", "r²SCAN single point with independent-particle optics (36 atoms, 54 k-points, 328 bands, k·p interpolation between the k-points, spin-polarised): 4.0 min on 16 vCPUs (Intel Xeon).", "r²SCAN single point with independent-particle optics (36 atoms, 54 k-points, 1 k-point for the optics, 72 empty bands, spin-polarised): 3.0 min on 16 vCPUs (Intel Xeon).", "Together these used 3.3 vCPU-hours."]}}